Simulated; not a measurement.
{"formula": "SrCuZn11", "space_group": "C2/m", "property": "Bader charges", "method": {"name": "r²SCAN, with Bader's analysis of the density", "program": "our DFT code", "known_error": "In our tests on over 100 crystals, our DFT code's and VASP's mean charges of an element differed by 0.01 e in the median, and by about 0.3 e at most, in perchlorates, where our DFT code's match a calculation with all the electrons."}, "notes": ["Sites are numbered by element in the order of the structure's list, and are given only where an element's atoms differ by 0.05 e or more.", "A Bader charge is not an oxidation state: in a salt it's usually smaller, and in an alloy it also counts how the atoms share the space.", "Our own script averages the atoms' charges, and gives any maximum of the density on a bond between two like atoms of a non-metal or metalloid to those atoms.", "Electrons between the atoms, as in an electride, count as an atom's unless the density has a maximum there."], "structure": {"cell": {"a": 5.025, "b": 12.672, "c": 6.836, "beta": 111.34}, "sites": [["Sr", "2a", 0, 0, 0], ["Cu", "2d", 0, 0.5, 0.5], ["Zn", "2c", 0, 0, 0.5], ["Zn", "4e", 0.25, 0.25, 0], ["Zn", "8j", 0.1126, 0.3866, 0.2329], ["Zn", "8j", 0.1863, 0.1765, 0.3586]], "relaxed_in": "r²SCAN", "starting_structure": "a calculated one from the Alexandria database"}, "values": {"mean_charges_e": {"Sr": 1.29, "Cu": -0.31, "Zn": -0.09}, "charges_of_unlike_sites_e": {"Zn1": -0.08, "Zn2": -0.14, "Zn3": -0.13, "Zn4": -0.02}, "mean_basin_volumes_Å3": {"Sr": 17.7, "Cu": 14.3, "Zn": 15.5}}, "ground_state": {"method": "r²SCAN", "program": "our DFT code", "energy_above_hull_meV_per_atom": 74, "magnetic_order": "none"}, "run_times": {"this_property": ["Our DFT code, r²SCAN single point with Bader charges (13 atoms, 450 k-points): 31 s on 16 vCPUs (Intel Xeon)."]}}